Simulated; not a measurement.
{"formula": "Zr2ON2", "space_group": "P1", "property": "band gap", "method": {"name": "HSE06, without phonons or spin–orbit coupling, but for the values that name the coupling", "program": "dft", "known_error": "In our tests on 150 semiconductors to which it gave 1 to 4 eV, HSE06 missed the measured gap by 0.3 eV on average, and was up to about 1 eV too narrow in ionic ones."}, "notes": ["Coordinates of k are in the reciprocal axes of the conventional cell."], "structure": {"cell": {"a": 8.778, "b": 8.787, "c": 8.788, "alpha": 109.43, "beta": 109.45, "gamma": 109.49}, "sites": [["Zr", "1a", 0, 0, 0], ["Zr", "1a", 0.0086, 0.5193, 0.5016], ["Zr", "1a", 0.0429, 0.2254, 0.7486], ["Zr", "1a", 0.2238, 0.695, 0.9692], ["Zr", "1a", 0.2523, 0.9665, 0.7051], ["Zr", "1a", 0.2632, 0.4754, 0.2249], ["Zr", "1a", 0.284, 0.258, 0.4652], ["Zr", "1a", 0.4683, 0.7306, 0.6819], ["Zr", "1a", 0.4986, 0.4368, 0.9308], ["Zr", "1a", 0.5101, 0.9445, 0.4347], ["Zr", "1a", 0.5323, 0.2269, 0.2615], ["Zr", "1a", 0.7156, 0.1856, 0.961], ["Zr", "1a", 0.7397, 0.9658, 0.2121], ["Zr", "1a", 0.7526, 0.4738, 0.7131], ["Zr", "1a", 0.7825, 0.7568, 0.4586], ["Zr", "1a", 0.9572, 0.7129, 0.1729], ["O", "1a", 0.0149, 0.9683, 0.7528], ["O", "1a", 0.0252, 0.0089, 0.2613], ["O", "1a", 0.2171, 0.7118, 0.2285], ["O", "1a", 0.4823, 0.2143, 0.9899], ["O", "1a", 0.5255, 0.519, 0.7291], ["O", "1a", 0.7929, 0.2456, 0.2444], ["O", "1a", 0.9762, 0.2431, 0.9714], ["O", "1a", 0.9763, 0.4265, 0.7045], ["N", "1a", 0.0291, 0.7391, 0.4437], ["N", "1a", 0.203, 0.4574, 0.4399], ["N", "1a", 0.2399, 0.2012, 0.6711], ["N", "1a", 0.2578, 0.7451, 0.7586], ["N", "1a", 0.2823, 0.2322, 0.1981], ["N", "1a", 0.2941, 0.4863, 0.9876], ["N", "1a", 0.4803, 0.9411, 0.173], ["N", "1a", 0.4917, 0.9882, 0.6867], ["N", "1a", 0.5129, 0.2054, 0.4924], ["N", "1a", 0.522, 0.7008, 0.4526], ["N", "1a", 0.7073, 0.7034, 0.1808], ["N", "1a", 0.7226, 0.9286, 0.945], ["N", "1a", 0.7435, 0.5076, 0.4793], ["N", "1a", 0.7639, 0.4377, 0.9543], ["N", "1a", 0.7898, 0.0246, 0.4901], ["N", "1a", 0.9926, 0.7476, 0.9443]], "relaxed_in": "r²SCAN", "starting_structure": "a calculated one from the Materials Project"}, "values": {"band_gap_eV": 2.83, "gap_type": "indirect", "valence_top_at": "zone-boundary point k = (−0.5, 0.5, 0.5)", "conduction_bottom_at": "Γ", "least_direct_gap_eV": 2.93, "least_direct_gap_at": "Γ", "band_gap_with_spin_orbit_eV": 2.83}, "ground_state": {"method": "r²SCAN", "program": "dft", "energy_above_hull_meV_per_atom": 0, "band_gap_eV": 2.11, "magnetic_order": "none"}, "notes_on_the_results": {"notes": ["Spin–orbit coupling doesn't change the gap in r²SCAN on this structure, and so is taken not to change HSE06's."]}, "run_times": {"this_property": ["HSE06 single point with band energies (40 atoms, 3×3×3 k-mesh, bands at 7 k-points): 60 s on 32 vCPUs (AMD EPYC).", "r²SCAN+SOC single point with band energies (40 atoms, 3×3×3 k-mesh, with a search for the band edges over many further k-points): 4.3 min on 16 vCPUs (AMD EPYC).", "Together these used 1.7 vCPU-hours.", "Of these, the runs added for a study of the band edges with spin–orbit coupling (methods run: r²SCAN+SOC) used 68 vCPU-minutes.", "A calculation may also rest on runs that weren't added for it."]}}